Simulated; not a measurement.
{"formula": "SiO2", "space_group": "P3_221", "property": "a dopant's or impurity's charge states, levels and formation energy", "of": {"defect": "Br on O's site"}, "series": ["Guests on O's site in SiO2 (P3_221)", "Br on O's site in different crystals"], "results": {"r²SCAN": {"method": {"name": "r²SCAN supercell at one k-point, searched from several starting structures in PBEsol, corrected for its size, and set against HSE06's band edges, with the energies of the states that are stable or nearly so from a larger supercell of 162 atoms", "program": "VASP 6.6.1 for the supercells and the alignment of the band edges, and our DFT code for the host's permittivities, gap in HSE06 and competing phases, with our own scripts for the search, the relaxations and the size correction", "known_error": "As it's run here, 16 levels of single donors were 0.12 eV from measured ones on average, or 39% of their mean depth. It gave no value for 4 more, which may be the harder ones. The tests of the method as it's run here weren't blind: the calculation, and our rules for which values count, were refined after results on those cases had been seen, though nothing was fitted to them. With earlier builds and no larger supercell, a blind test missed our pass mark on 20 donors, whose depths were 0.15 eV from measured ones on average (75% of the mean depth). Formation energies were checked only for 8 interstitial 3d metals in Si, and were 0.43 eV (16%) from measured ones on average, and mostly too low.", "formation_energies": "They are VASP's, all lowered by 0.19 eV, which is our DFT code's difference from it on single points at a charge of +1, each with its own elements. That is because VASP's PAW files here are lighter."}, "values": {"host_band_gap_in_HSE06_eV": 7.79, "stable_charges": [1, 0, -1], "transition_levels": [{"charges": "+1/0", "above_valence_band_eV": 5.41, "below_conduction_band_eV": 2.38}, {"charges": "0/-1", "above_valence_band_eV": 5.48, "below_conduction_band_eV": 2.31}], "formation_energy_with_fermi_level_at_valence_band_top_eV": {"+1": -2.03, "0": 3.38, "-1": 8.87}, "formation_energy_with_fermi_level_in_mid_gap_eV": 1.87, "growth_for_these_energies": {"favours_the_defect": "most", "chemical_potentials_from_elements_at_0_K_eV": {"Br": -1.15, "O": -4.53}, "in_equilibrium_with": ["elemental Si", "solid SiBr₄ from the Materials Project"]}, "unpaired_electrons": {"+1": 0, "0": 1, "-1": 0}, "capture_of_a_carrier": {"charge_before": 0, "captures": "hole", "zero_phonon_line_eV": 5.41, "relaxation_energy_eV": 2.88, "mean_phonon_energy_meV": 54, "huang_rhys_factor": 53.5, "classical_barrier_to_nonradiative_capture_eV": 0.56, "emission_peak_if_radiative_eV": 2.53, "emission_width_at_300_K_eV": 1.05}}, "bader_charges": {"method": "Bader's partition of r²SCAN's density in our DFT code, on VASP's structures and spins, in units of e. They are usually much smaller than formal charges.", "by_the_cell's_charge": {"+1": {"guest": -0.71, "atom_that_it_replaces": -1.68, "nearest_neighbours": [{"element": "Si", "count": 2, "mean_charge": 3.28, "in_the_perfect_crystal": 3.37}]}, "0": {"guest": -0.71, "atom_that_it_replaces": -1.68, "nearest_neighbours": [{"element": "Si", "count": 1, "mean_charge": 3.26, "in_the_perfect_crystal": 3.37}]}, "−1": {"guest": -0.72, "atom_that_it_replaces": -1.68, "nearest_neighbours": [{"element": "Si", "count": 1, "mean_charge": 3.26, "in_the_perfect_crystal": 3.37}]}}}, "second_code": {"method": "Our DFT code repeated the stable states in r²SCAN as single points on VASP's structures and spins, with its own PAW files and its own energies of the elements. It then searched each for a lower electronic state, with the spin free and the atoms held. The structures, the band edges, any change in a larger supercell and any hydrogen-like estimate are taken from the first calculation, so those aren't checked.", "levels_above_valence_band": {"(+1/0)": {"VASP_eV": 5.41, "dft_eV": 5.43, "difference_as_percent_of_the_gap": 0.2}, "(0/−1)": {"VASP_eV": 5.48, "dft_eV": 5.5, "difference_as_percent_of_the_gap": 0.2}}, "formation_energy_from_the_elements_in_mid_gap": {"VASP_eV": 5.44, "dft_eV": 5.25, "difference_as_percent": -3.4}, "search_by_charge": {"+1": "It found no state more than 0.05 eV lower.", "0": "It found no state more than 0.05 eV lower.", "−1": "It found no state more than 0.05 eV lower."}}, "g0w0": {"method": "Our DFT code ran G₀W₀ from r²SCAN, without spin–orbit coupling, on the host's own cell, with a k-mesh of 3×3×3, and on the defect's closed shells, with the supercell's 72 sites and one k-point. A closed shell's quasiparticle gives the level with the atoms held, and our own code corrects that for the cell's size, taking its charge as a point. VASP's energy of the relaxation that follows is added where an electron leaves, and subtracted where one arrives. A level that takes several electrons at once is the mean of its steps. These levels weren't converged in the cell's size or checked against measurements, and a d or f level can depend strongly on the functional from which G₀W₀ starts.", "host's_gap_eV": 9.7, "levels": {"(+1/0)": {"r²SCAN's_level_as_percent_of_HSE06's_gap": 69, "G₀W₀'s_level_above_its_valence_band_eV": 6.91, "as_percent_of_its_gap": 71, "steps": [{"from_charge": 1, "to_charge": 0, "G₀W₀'s_level_with_the_atoms_held_eV": 9.18, "r²SCAN's_relaxation_energy_eV": 2.18, "change_in_a_larger_supercell_eV": -0.09}]}, "(0/−1)": {"r²SCAN's_level_as_percent_of_HSE06's_gap": 70, "G₀W₀'s_level_above_its_valence_band_eV": 6.32, "as_percent_of_its_gap": 65, "steps": [{"from_charge": -1, "to_charge": 0, "G₀W₀'s_level_with_the_atoms_held_eV": 4.06, "r²SCAN's_relaxation_energy_eV": 2.43, "change_in_a_larger_supercell_eV": -0.17}]}}}}, "HSE06": {"method": {"name": "HSE06 supercell at one k-point, with the atoms relaxed from where r²SCAN left them after a search in PBEsol, and corrected for its size, with r²SCAN's changes of energy in a larger supercell of 162 atoms", "program": "Our DFT code, after the semilocal runs in VASP 6.6.1, with our own scripts for the search, the relaxations and the size correction", "known_error": "As it's run here, 19 levels of single donors were 0.10 eV from measured ones on average, or 32% of their mean depth. It gave no value for 1 more, which may be the harder ones. The tests of the method as it's run here weren't blind: the calculation, and our rules for which values count, were refined after results on those cases had been seen, though nothing was fitted to them. With an earlier build of VASP, no larger supercell and the atoms held, a blind test missed our pass mark on 20 donors, whose depths were 0.13 eV from measured ones on average (59% of the mean depth)."}, "values": {"host_band_gap_eV": 7.82, "stable_charges": [1, -1], "further_charges_may_be_stable": true, "transition_levels": [{"charges": "+1/-1", "above_valence_band_eV": 5.45, "below_conduction_band_eV": 2.38}]}}, "DD-RSH-CAM": {"method": {"name": "DD-RSH-CAM supercell at one k-point, with the atoms relaxed from where r²SCAN left them after a search in PBEsol, and corrected for its size, with r²SCAN's changes of energy in a larger supercell of 162 atoms", "program": "Our DFT code, after the semilocal runs in VASP 6.6.1, with our own scripts for the search, the relaxations and the size correction", "known_error": "As it's run here, 20 levels of single donors were 0.15 eV from measured ones on average, or 50% of their mean depth, and mostly too deep. The tests of the method as it's run here weren't blind: the calculation, and our rules for which values count, were refined after results on those cases had been seen, though nothing was fitted to them. With an earlier build of VASP, no larger supercell and the atoms held, a blind test missed our pass mark on 17 donors, whose depths were 0.19 eV from measured ones on average (79% of the mean depth)."}, "values": {"host_band_gap_eV": 10.96, "stable_charges": [1, 0, -1], "transition_levels": [{"charges": "+1/0", "above_valence_band_eV": 7.56, "below_conduction_band_eV": 3.4}, {"charges": "0/-1", "above_valence_band_eV": 7.79, "below_conduction_band_eV": 3.17}], "capture_of_a_carrier": {"charge_before": 0, "captures": "hole", "zero_phonon_line_eV": 7.56, "relaxation_energy_eV": 3.22, "mean_phonon_energy_meV": 63, "huang_rhys_factor": 51.4, "classical_barrier_to_nonradiative_capture_eV": 1.46, "emission_peak_if_radiative_eV": 4.34, "emission_width_at_300_K_eV": 1.16}}}}, "agreement": "The functionals r²SCAN, HSE06 and DD-RSH-CAM agree that this defect can turn positive (a donor level) or negative (an acceptor level), but not on its charges: in r²SCAN and DD-RSH-CAM it is stable at a charge of +1, 0 and −1; in HSE06 at +1 and −1. A level counts here however deep it is, and needn't dope the crystal. Further charges may be stable in HSE06. Of the levels that can be compared, (0/−1) differs most: r²SCAN and DD-RSH-CAM put it 70% and 71% of the way up their gaps, and differ by 1% of the gap. These results aren't independent: the hybrids start from r²SCAN's structures and spins, or from each other's, and try no other charge, and r²SCAN takes HSE06's band edges.", "formation_energy_from_the_elements_in_mid_gap": {"about": "The guest comes from its element at 0 K, and any atom that it replaces returns to its own, so no compound limits their chemical potentials. The Fermi level is in the middle of HSE06's gap, and each method has its own lowest charge there. The elements have r²SCAN's structures and magnetic orders in each method, but for weak moments and moves worth under 0.05 eV, and any change that r²SCAN found in a larger supercell is added in each. Unless it's noted otherwise, the r²SCAN and rev-vdW-DF2 values are VASP's, shifted by our DFT code's difference from it on single points in r²SCAN. The HSE06 value comes from the same code and supercells as its levels, with no dispersion forces. The rev-vdW-DF2 value comes from single points in VASP on r²SCAN's structures and spins, at each charge within 0.5 eV of the lowest in r²SCAN. HSE06's and rev-vdW-DF2's formation energies haven't been checked against measurements.", "r²SCAN": {"program": "VASP, shifted towards our DFT code", "charge": 1, "energy_eV": 5.25}, "HSE06": {"program": "our DFT code", "charge": 1, "energy_eV": 5.27, "by_charge_with_fermi_level_at_valence_band_top_eV": {"+1": 1.36, "−1": 12.25}}, "rev-vdW-DF2": {"program": "VASP, shifted towards our DFT code", "charge": 1, "energy_eV": 5.06}, "agreement": {"on_the_sign": "they agree", "spread_eV": 0.21, "spread_as_percent_of_the_mean_size": 4}}, "explaining_quantities": {"about": "These are for the first supercell, and the charges that came out stable, except those whose energy is only an estimate. Each functional relaxes from the last one's structure, and stops once it's predicted to gain under 8 meV more (16 in r²SCAN, after its first step), so distances may be a few hundredths of an Å off its own minimum, or still the last one's. One k-point can split bonds that should be equal, by as much as 6% for a soft centre in a narrow gap, and so a splitting of that size doesn't show a real distortion. A guest's move off its site may be false too. Orbitals are Kohn–Sham ones at the supercell's one k-point, which misses the band edges, and count from that functional's own valence-band top with no correction for the cell's charge, so they aren't transition levels. The nearest atoms needn't all be bonded.", "host_band_edges_on_r²SCAN's_structure_with_the_mean_potentials_aligned": {"r²SCAN": {"valence_band_top_eV": 0.0, "conduction_band_bottom_eV": 6.6}, "HSE06": {"valence_band_top_eV": -0.89, "conduction_band_bottom_eV": 6.9}}, "host_static_permittivity_in_r²SCAN_principal_values": [4.4, 4.4, 4.6], "r²SCAN": {"moments_and_shares": "within VASP's atomic spheres", "nearest_atoms_of_the_replaced_atom_Å": {"Si": [1.61, 1.62]}, "by_charge": {"+1": {"nearest_atoms_Å": {"Si": [2.26, 2.3]}, "guest_off_its_site_Å": 0.65, "largest_move_of_a_host_atom_Å": 0.44, "the_cell's_moment_μB": 0, "highest_filled_orbital": {"eV": -0.09, "percent_on_the_guest": 4}, "lowest_empty_orbital": {"eV": 6.81, "percent_on_the_guest": 11}}, "0": {"nearest_atoms_Å": {"Si": [2.15], "O": [2.83]}, "guest_off_its_site_Å": 0.61, "largest_move_of_a_host_atom_Å": 1.35, "the_cell's_moment_μB": 1, "moment_on_the_guest_μB": 0.0, "highest_filled_orbital": {"eV": 3.18, "percent_on_the_guest": 1}, "lowest_empty_orbital": {"eV": 5.89, "percent_on_the_guest": 0}}, "-1": {"nearest_atoms_Å": {"Si": [2.12], "O": [2.83]}, "guest_off_its_site_Å": 0.57, "largest_move_of_a_host_atom_Å": 1.62, "the_cell's_moment_μB": 0, "highest_filled_orbital": {"eV": 2.85, "percent_on_the_guest": 1}, "lowest_empty_orbital": {"eV": 7.05, "percent_on_the_guest": 3}}}}, "HSE06": {"moments_and_shares": "Hirshfeld's and Voronoi's, in our DFT code", "nearest_atoms_of_the_replaced_atom_Å": {"Si": [1.61, 1.61]}, "by_charge": {"+1": {"nearest_atoms_Å": {"Si": [2.26, 2.28], "O": [2.83]}, "guest_off_its_site_Å": 0.67, "largest_move_of_a_host_atom_Å": 0.44, "the_cell's_moment_μB": 0, "highest_filled_orbital": {"eV": -0.05, "percent_on_the_guest": 24}, "lowest_empty_orbital": {"eV": 8.03, "percent_on_the_guest": 7}}, "-1": {"nearest_atoms_Å": {"Si": [2.12], "O": [2.8]}, "guest_off_its_site_Å": 0.55, "largest_move_of_a_host_atom_Å": 1.63, "the_cell's_moment_μB": 0, "highest_filled_orbital": {"eV": 3.13, "percent_on_the_guest": 1}, "lowest_empty_orbital": {"eV": 8.27, "percent_on_the_guest": 2}}}}, "DD-RSH-CAM": {"moments_and_shares": "Hirshfeld's and Voronoi's, in our DFT code", "nearest_atoms_of_the_replaced_atom_Å": {"Si": [1.59, 1.59]}, "by_charge": {"+1": {"nearest_atoms_Å": {"Si": [2.25, 2.28], "O": [2.81]}, "guest_off_its_site_Å": 0.66, "largest_move_of_a_host_atom_Å": 0.46, "the_cell's_moment_μB": 0, "highest_filled_orbital": {"eV": 0.19, "percent_on_the_guest": 58}, "lowest_empty_orbital": {"eV": 11.24, "percent_on_the_guest": 5}}, "0": {"nearest_atoms_Å": {"Si": [2.14], "O": [2.8]}, "guest_off_its_site_Å": 0.62, "largest_move_of_a_host_atom_Å": 1.32, "the_cell's_moment_μB": 1, "moment_on_the_guest_μB": 0.0, "highest_filled_orbital": {"eV": 4.27, "percent_on_the_guest": 1}, "lowest_empty_orbital": {"eV": 10.19, "percent_on_the_guest": 0}}, "-1": {"nearest_atoms_Å": {"Si": [2.12], "O": [2.77]}, "guest_off_its_site_Å": 0.52, "largest_move_of_a_host_atom_Å": 1.64, "the_cell's_moment_μB": 0, "highest_filled_orbital": {"eV": 4.04, "percent_on_the_guest": 1}, "lowest_empty_orbital": {"eV": 11.43, "percent_on_the_guest": 2}}}}}, "structure": {"host": {"relaxed_in": "r²SCAN", "relaxed_by": "our DFT code", "cell": {"a": 4.92, "c": 5.416}, "sites": [["Si", "3a", 0.4689, 0, "2/3"], ["O", "6c", 0.1439, 0.7308, 0.5489]], "starting_structure": "a measured one from the Crystallography Open Database"}, "defect_in_r²SCAN": {"supercell_vectors_Å": [[-4.92, -8.521, 0.0], [-9.839, 0.0, 0.0], [0.0, 0.0, -10.832]], "the_16_nearest_atoms_from_the_guest_by_charge_Å": {"+1": [["Si", 1.77, 1.18, 0.75], ["Si", 0.53, -1.69, -1.47], ["O", 0.87, 2.37, 1.28], ["O", -0.42, -1.17, -2.63], ["O", 0.06, -2.92, -0.59], ["O", -2.52, 1.59, -0.53], ["O", 2.62, 1.48, -0.55], ["O", -2.53, 0.25, 1.76], ["O", -1.85, -2.22, 1.2], ["O", 2.49, 0.34, 1.88], ["O", 2.06, -1.64, -1.83], ["O", -0.52, -0.87, 3.04], ["O", -0.47, 2.65, -1.8], ["Si", -1.98, -1.13, 2.4], ["Si", -0.94, -3.42, 0.62], ["Si", -3.45, 0.92, 0.61]], "0": [["Si", 0.4, -1.56, -1.43], ["O", 0.93, 2.31, 1.34], ["O", -0.5, -1.14, -2.69], ["O", -0.06, -2.91, -0.69], ["O", 2.4, 0.2, 1.86], ["O", 2.66, 1.48, -0.51], ["Si", 2.4, 1.62, 1.11], ["O", -2.57, 0.22, 1.74], ["O", -2.65, 1.52, -0.61], ["O", 1.94, -1.66, -1.89], ["O", -0.56, -0.96, 2.98], ["O", -0.56, 2.54, -1.88], ["O", -1.97, -2.28, 1.16], ["Si", -2.02, -1.18, 2.35], ["Si", -1.04, -3.42, 0.49], ["Si", -3.5, 0.84, 0.58]], "-1": [["Si", 1.49, 1.21, 0.9], ["O", -0.49, -1.58, -2.3], ["O", 0.11, -2.85, 0.0], ["O", 0.56, 2.44, 1.38], ["O", 2.55, 1.66, -0.22], ["O", -2.56, 1.78, -0.27], ["O", 2.26, 0.49, 2.13], ["O", 1.96, -1.9, -1.59], ["O", -0.38, 2.85, -1.41], ["Si", 0.52, -2.74, -1.61], ["O", -1.96, -2.08, 1.56], ["O", -2.64, 0.45, 1.99], ["O", -0.67, -0.55, 3.32], ["Si", -2.1, -0.91, 2.66], ["Si", -1.05, -3.3, 0.99], ["Si", -1.99, -1.33, -2.81]]}}}, "notes": {"on all the methods": ["Charges from +1 to −1 were calculated, in a supercell of 72 atoms whose images lie 9.8 Å apart. There, at one mean-value k-point, away from Γ, VASP relaxed 47 defect structures with PBEsol, and then, with r²SCAN, the best at each charge that the defect held. A relaxation stops, often at its first step in the second functional, once it is predicted to gain under 4 meV more in the first or 8 meV in the second (16 after its first step), and that gain is counted. One that runs out of steps may have up to 50 meV left. The size correction (after Kumagai and Oba) uses a static permittivity of 4.4 to 4.6 by axis. Of the structures in PBEsol, 28 began from random distortions, at charges of +1, 0 and −1. Where PBEsol left other forms near the best there, the lowest few were relaxed in r²SCAN too. Last, two in PBEsol began from the best structure of a nearby charge. That stage, with its finds carried to nearby charges, lowered the first supercell's own state by 0.44 eV at 0. Since the first supercell's size can decide between close structures, three more of them, at a charge of −1, were relaxed in r²SCAN in a larger one too. So was one that came of relaxing a winner's structure at a nearby charge in the first supercell, at a charge of 0. For the charge −1 such a structure lies 0.74 eV (9% of HSE06's gap) below the earlier choice there, and 0.08 eV below it in the first supercell. It takes that one's place in both cells. A structure that was replaced didn't go on to the hybrids, in which it could be the lower.", "At a charge of −1 even the tetrahedra far from the defect turn, though they keep their bonds, so the energy there depends more than usual on the cell's size.", "Only the nearest neighbours are listed, so longer bonds may be left out.", "Every value leaves out spin–orbit coupling, which in r²SCAN hardly changes the host's gap.", "The host was relaxed with its symmetry kept. On a coarser k-mesh that both codes took, VASP's gap with the supercell's PAW files differs from our DFT code's in HSE06 by −0.005 eV (−0.1%), and in DD-RSH-CAM by −0.001 eV (+0.0%).", "DD-RSH-CAM's share of exact exchange comes from the electronic permittivity in r²SCAN, and wasn't made self-consistent. Fitted to the screening in the random-phase approximation on r²SCAN's bands, its inverse range is 1.42 Å⁻¹.", "The search can still miss a lower structure. In 91 settled defects of a random sample, twelve further random starting structures at each charge that they held lowered the least energy at some Fermi level by over 0.1 eV in 11, in r²SCAN's first supercell. The median of those falls was 0.4 eV (17% of the gap), and the largest 1.9 eV. Counting unstable charges too, 27 of 424 states fell by over 0.1 eV. This record's values include no such further random structures.", "At a charge of 0, the stage with random starts replaced the search's earlier state, for a gain of under 0.5 eV. That earlier state didn't go on to any larger supercell or hybrid, where it could be the lower. ", "To scale any error here, 0.1 eV is 1.3% of this crystal's gap in HSE06. The tests and other runs of ours that the methods' notes cite mostly used earlier builds of the programs."], "on r²SCAN": ["Aligned by the mean electrostatic potential, HSE06's valence-band top lies 0.89 eV below r²SCAN's, and its conduction-band bottom 0.30 eV above r²SCAN's, whose gap is 6.60 eV with the supercell's settings. Unless it is said below, a deep level stays put while those edges move, so its depth changes by that edge's shift.", "With r²SCAN, VASP also relaxed the states that are stable or nearly so in a larger supercell, of 162 atoms whose images lie 13.8 Å apart, and corrected them likewise. That changed their energies by −0.10 eV at +1, −0.19 eV at 0 and −0.36 eV at −1. The results include those changes, while the structures and the relaxation that follows a capture are the first cell's. Any other charge takes the change of the nearest one that was repeated, or of that one's earlier structure where the larger cell chose another. Counting from the valence-band top, and with the structures that the larger cell chose, the first cell alone gave (+1/0) at 5.50 eV; (0/−1) at 5.65 eV. A still larger cell might move (0/−1) and the formation energy by up to as much again, either way.", "At a charge of +1, it has 2 Si at 2.26 to 2.30 Å, where O had 2 Si at 1.61 Å, and lies 0.6 Å off the site. At a charge of 0, with one unpaired electron and 54% of the atoms' spin on one Si, it has 1 Si at 2.15 Å, where O had 2 Si at 1.61 Å (of which 1 Si is now 3.09 Å away), and lies 0.6 Å off the site, and one Si atom has moved 1.4 Å away from the defect's site. At a charge of −1, it has 1 Si at 2.12 Å, where O had 2 Si at 1.61 Å (of which 1 Si is now 3.21 Å away), and lies 0.6 Å off the site, and one Si atom has moved 1.6 Å away from the defect's site.", "At a charge of 0 the defect can capture a hole from the valence-band top, which frees 5.41 eV. The atoms then move, by 5.8 amu^½ Å in mass-weighted distance, and give 2.88 eV to phonons, so the emission peaks at 2.53 eV. Of that relaxation, 0.23 eV is the correction for the cell's size, mostly for the ions' polarisation beyond it. The motion and its forces are only those within the cell. By the forces that set off that motion, the phonons' mean energy is 54 meV, and so the Huang–Rhys factor is 54. That makes the band 0.93 eV wide at half its height in the cold, and 1.05 eV at 300 K. The two states' parabolas cross 0.56 eV up, which is the classical barrier to capture without light. Any error in HSE06's gap passes into these energies. Stiff modes rule the phonons' mean energy, so the Huang–Rhys factor is a lower bound. The hole is taken from its band's edge, though by this method it first traps itself in this crystal, by 0.68 eV, which would lower the zero-phonon line by as much. In our tests of an earlier version of this method in GaN, emission peaks were 0.15 to 0.9 eV too low, or 4 to 26% of its gap.", "Br₂ and O₂ are taken as no richer than at 1000 K and 1 bar, and all else is at 0 K. With the Fermi level less than 2.03 eV above the valence-band top its energy is below zero, so it would form until it had pushed the Fermi level back.", "The supercell's shape and volume were held, and the strain around this Br reaches its images, so the formation energies may be too high or too low.", "The charge 0 is stable by only 0.04 eV, which is within this method's error, so it may not be stable at all. HSE06 often makes so wide a gap too narrow, by a few tenths of an eV or, in the widest, by over 2 eV, so levels may lie further from one edge or both than is given, and one just inside the true gap may be missed. The edges' error also passes into the formation energies of charged states, and of those with a shallow or localised carrier.", "The chemical potentials rest on energies at 0 K in r²SCAN, by our DFT code, of the elements, the host and any competing phases, each relaxed within its symmetry and searched for lower magnetic states in small cells. Those phases were picked from lists of known and predicted crystals by earlier calculations and learned potentials' estimates, so one may have been missed. Unmeasured cells that seem to be only the host with a little of the guest weren't counted.", "The potentials depend on a compound that is made of molecules, and is counted as a solid at 0 K. If it's a gas in a real growth, the defect's cost could differ by an eV or more.", "Between the charges +1 and 0 this Br's Bader charge changes by only 0.01 e, so the carriers that make that difference probably lie mostly on the host's atoms.", "Between the charges 0 and −1 this Br's Bader charge changes by only 0.01 e, so the carriers that make that difference probably lie mostly on the host's atoms."], "on HSE06": ["Our DFT code then relaxed the perfect cell and three of the defect's structures in HSE06, on the same lattice. The perfect cell's atoms moved by up to 0.02 Å, which gained 0.04 eV, and the defect's structures were given the same moves beforehand. The valence-band top and the gap of 7.82 eV are HSE06's by our DFT code for the crystal's own cell, whose atoms were relaxed likewise, but on a k-mesh and with its symmetry kept. That widened the gap by 0.03 eV.", "At each structure's end our DFT code searched for a lower electronic state, with the net spin free. The atoms were held in that search, so it can miss a state that is lower only once they have moved. For the states that count it found none more than 0.03 eV lower.", "With r²SCAN, VASP also relaxed the states that are stable or nearly so in a larger supercell, of 162 atoms whose images lie 13.8 Å apart, and corrected them likewise. That changed their energies by −0.10 eV at +1, −0.19 eV at 0 and −0.36 eV at −1. HSE06 wasn't run in that cell, and its energies at those charges are given the same changes. A still larger cell might move a level by up to as much again, either way. Any other charge takes the change of the nearest one that was repeated, or of that one's earlier structure where the larger cell chose another.", "As the Fermi level rises through the gap, the defect's charge goes from +1 to −1. (+1/−1) lies 5.45 eV above the valence-band top and 2.38 eV below the conduction-band bottom. It takes more than one electron at once, but there the charge 0 lies 0.04 eV higher, so near that a negative U isn't shown.", "Counting from the valence-band top, the study from r²SCAN's energies, in HSE06's gap of 7.79 eV on r²SCAN's structure, has (+1/0) at 5.41 eV; (0/−1) at 5.48 eV.", "At a charge of +1, it has 2 Si at 2.27 Å, where O had 2 Si at 1.61 Å, and lies 0.7 Å off the site. At a charge of −1, it has 1 Si at 2.12 Å, where O had 2 Si at 1.61 Å (of which 1 Si is now 3.19 Å away), and lies 0.5 Å off the site, and one Si atom has moved 1.6 Å away from the defect's site.", "The defect's own relaxation in HSE06 gained 0.01 eV at +1, 0.01 eV at 0 and 0.02 eV at −1.", "The following capture's numbers are only for information, and aren't settled, since one of its two states isn't counted as stable. At a charge of −1 the defect can capture a hole from the valence-band top, which frees 5.40 eV. The atoms then move, by 13.5 amu^½ Å in mass-weighted distance, and give 2.56 eV to phonons, so the emission peaks at 2.84 eV. Of that relaxation, 0.23 eV is the correction for the cell's size, mostly for the ions' polarisation beyond it. The motion and its forces are only those within the cell. By the forces that set off that motion, the phonons' mean energy is 69 meV, and so the Huang–Rhys factor is 37. That makes the band 0.99 eV wide at half its height in the cold, and 1.06 eV at 300 K. The two states' parabolas cross 0.79 eV up, which is the classical barrier to capture without light. Any error in HSE06's gap passes into these energies. This capture is at the level (0/−1), 5.40 eV above the valence-band top and 2.42 eV below the conduction-band bottom. That isn't among the levels above, since the state at a charge of 0 misses being stable by 0.04 eV where it comes nearest. In that state, with one unpaired electron and 57% of the atoms' spin on one Si, it has 1 Si at 2.15 Å, where O had 2 Si at 1.61 Å (of which 1 Si is now 3.06 Å away), and lies 0.6 Å off the site, and one Si atom has moved 1.3 Å away from the defect's site.", "HSE06 often makes so wide a gap too narrow, by a few tenths of an eV or, in the widest, by over 2 eV, so levels may lie further from one edge or both than is given, and one just inside the true gap may be missed."], "on DD-RSH-CAM": ["Our DFT code then relaxed the perfect cell and three of the defect's structures in DD-RSH-CAM, on the same lattice. The perfect cell's atoms moved by up to 0.10 Å, which gained 1.10 eV, and the defect's structures were given the same moves beforehand. The valence-band top and the gap of 10.96 eV are DD-RSH-CAM's by our DFT code for the crystal's own cell, whose atoms were relaxed likewise, but on a k-mesh and with its symmetry kept. That widened the gap by 0.13 eV. DD-RSH-CAM's share of exact exchange falls from 100% at short range to 42% at long range, which is the inverse of the crystal's electronic permittivity, and is half way between at 0.3 Å.", "At each structure's end our DFT code searched for a lower electronic state, with the net spin free. The atoms were held in that search, so it can miss a state that is lower only once they have moved. For the states that count it found none more than 0.03 eV lower.", "With r²SCAN, VASP also relaxed the states that are stable or nearly so in a larger supercell, of 162 atoms whose images lie 13.8 Å apart, and corrected them likewise. That changed their energies by −0.10 eV at +1, −0.19 eV at 0 and −0.36 eV at −1. DD-RSH-CAM wasn't run in that cell, and its energies at those charges are given the same changes. A still larger cell might move a level by up to as much again, either way. Any other charge takes the change of the nearest one that was repeated, or of that one's earlier structure where the larger cell chose another.", "As the Fermi level rises through the gap, the defect's charge goes from +1 to 0, then −1. (+1/0) lies 7.56 eV above the valence-band top and 3.40 eV below the conduction-band bottom. (0/−1) lies 7.79 eV above the valence-band top and 3.17 eV below the conduction-band bottom.", "Counting from the valence-band top, the study from r²SCAN's energies, in HSE06's gap of 7.8 eV, has (+1/0) at 5.41 eV; (0/−1) at 5.48 eV. That puts (+1/0) 2.38 eV and (0/−1) 2.31 eV below HSE06's conduction-band bottom.", "At a charge of +1, it has 2 Si at 2.26 Å, where O had 2 Si at 1.59 Å, and lies 0.7 Å off the site. At a charge of 0, with one unpaired electron and 58% of the atoms' spin on one Si, it has 1 Si at 2.14 Å, where O had 2 Si at 1.59 Å (of which 1 Si is now 3.07 Å away), and lies 0.6 Å off the site, and one Si atom has moved 1.3 Å away from the defect's site. At a charge of −1, it has 1 Si at 2.12 Å, where O had 2 Si at 1.59 Å (of which 1 Si is now 3.18 Å away), and lies 0.5 Å off the site, and one Si atom has moved 1.6 Å away from the defect's site.", "The defect's own relaxation in DD-RSH-CAM gained 0.07 eV at +1, 0.17 eV at 0 and 0.24 eV at −1.", "At a charge of 0 the defect can capture a hole from the valence-band top, which frees 7.56 eV. The atoms then move, by 5.4 amu^½ Å in mass-weighted distance, and give 3.22 eV to phonons, so the emission peaks at 4.34 eV. Of that relaxation, 0.22 eV is the correction for the cell's size, mostly for the ions' polarisation beyond it. The motion and its forces are only those within the cell. By the forces that set off that motion, the phonons' mean energy is 63 meV, and so the Huang–Rhys factor is 51. That makes the band 1.06 eV wide at half its height in the cold, and 1.16 eV at 300 K. The two states' parabolas cross 1.5 eV up, which is the classical barrier to capture without light. Any error in DD-RSH-CAM's gap passes into these energies. Stiff modes rule the phonons' mean energy, so the Huang–Rhys factor is a lower bound. This hybrid's light, as it's calculated here, wasn't checked against measurement.", "The charge 0 is stable by only 0.12 eV, which is within this method's error, so it may not be stable at all. In our tests on oxides of Zn, Cd or main-group metals, DD-RSH-CAM's gap was usually wider than the measured one, in nine of them by 0.7 eV on average. So this gap may be too wide, and levels may lie nearer one edge or both than is given."]}, "run_times": ["HSE06 single point, with a search for lower states, in our DFT code, 2 runs (72 atoms): 142 to 231 s each on 8 vCPUs (AMD EPYC).", "HSE06 relaxation, with a search for lower states, in our DFT code, 2 runs (72 atoms): 133 to 486 s each on 8 vCPUs (AMD EPYC, Intel Xeon).", "HSE06 band edges of the host in our DFT code (9 atoms): 10 s on 16 vCPUs (AMD EPYC).", "HSE06 relaxation of the host's own cell in our DFT code (9 atoms): 19 s on 8 vCPUs (AMD EPYC).", "HSE06 band edges of the host in our DFT code (9 atoms): 29 s on 8 vCPUs (Intel Xeon).", "HSE06 relaxation, with a search for lower states, in our DFT code, 2 runs (72 atoms): 14 to 16 s each on one H200.", "DD-RSH-CAM single point, with a search for lower states, in our DFT code (72 atoms): 212 s on 8 vCPUs (AMD EPYC).", "DD-RSH-CAM relaxation, with a search for lower states, in our DFT code, 2 runs (72 atoms): 233 to 1,176 s each on 8 vCPUs (AMD EPYC, Intel Xeon).", "DD-RSH-CAM band edges of the host in our DFT code (9 atoms): 22 s on 16 vCPUs (AMD EPYC).", "DD-RSH-CAM relaxation of the host's own cell in our DFT code (9 atoms): 56 s on 8 vCPUs (AMD EPYC).", "DD-RSH-CAM band edges of the host in our DFT code (9 atoms): 30 s on 8 vCPUs (AMD EPYC).", "DD-RSH-CAM relaxation, with a search for lower states, in our DFT code, 2 runs (72 atoms): 21 to 28 s each on one H200.", "DD-RSH-CAM single point, with a search for lower states, in our DFT code (72 atoms): 20 s on one H200.", "HSE06 single point of a reference in our DFT code, 2 runs (2 to 4 atoms): 10 to 15 s each on 8 vCPUs (AMD EPYC).", "r²SCAN single point, with a search for lower states, in our DFT code, 4 runs (72 atoms): 26 to 72 s each on 8 vCPUs (AMD EPYC, Intel Xeon).", "r²SCAN single point of a reference in our DFT code, 2 runs (2 to 4 atoms): 4 to 9 s each on 8 vCPUs (AMD EPYC, Intel Xeon).", "G₀W₀ of the host in our DFT code (9 atoms): 6 s on 16 vCPUs (AMD EPYC).", "G₀W₀ of a doped supercell in our DFT code, 2 runs (72 atoms): 50 to 125 s each on 16 vCPUs (Intel Xeon)."]}